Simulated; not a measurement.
{"formula": "Pd3Zn3Al2", "space_group": "P-62m", "property": "plasma frequency and Fermi velocity", "method": {"name": "r²SCAN", "program": "The DFT code and BoltzTraP2 26.3.1", "known_error": "In our tests on 28 metals, its plasma frequencies missed the measured ones by 13% in the median and were mostly too high, most of all in the magnets Fe and FeSn, at 1.7 and 2.6 times the measured."}, "notes": ["BoltzTraP2 interpolated the bands from 408 irreducible k-points. The sums over the Fermi surface are at 300 K, without spin–orbit coupling. The plasma frequency is Drude's, unscreened. All electrons are taken to have one mean free path λ, which isn't calculated. Correlations that make electrons heavier are left out."], "values": {"plasma_frequency_eV": 5.69, "rms_fermi_velocity_1e5_m_per_s": 8.8, "resistivity_times_mean_free_path_1e-16_ohm_m2": 13.9, "lowest_plasma_frequency_eV": 5.58, "highest_plasma_frequency_eV": 5.91, "resistivity_times_mean_free_path_along_best_axis_1e-16_ohm_m2": 11.3, "resistivity_times_mean_free_path_along_worst_axis_1e-16_ohm_m2": 15.7}, "structure": {"cell": {"a": 6.843, "c": 2.87}, "sites": [["Pd", "3f", 0.3807, 0, 0], ["Zn", "3g", 0.7671, 0, 0.5], ["Al", "2d", "1/3", "2/3", 0.5]], "relaxed_in": "r²SCAN", "starting_structure": "a calculated one from the Alexandria database"}, "ground_state": {"method": "r²SCAN", "program": "dft", "energy_above_hull_meV_per_atom": 77, "magnetic_order": "none"}, "notes_on_the_results": {"notes": ["The plasma frequency is 5.58 eV in the ab plane and 5.91 along c, with a root mean square of 5.69. On their own k-mesh, these sums have 0.23 states per eV and atom at the Fermi level.", "The resistivity times λ is 15.7 × 10⁻¹⁶ Ω m² in the ab plane and 11.3 along c, with a harmonic mean of 13.9."]}, "run_times": {"this_property": ["r²SCAN single point with band energies, 2 runs (8 atoms, 504 k-points): 18 s (bands at 72 k-points) and 25 s (bands at 168 k-points) on 4 vCPUs (AMD EPYC).", "r²SCAN single point with band energies, 3 runs (8 atoms, 504 k-points): from 12 s to 18 s (both of those: bands at 320 k-points) on 16 vCPUs (AMD EPYC), summing to 45 s.", "BoltzTraP2, band interpolation and Boltzmann transport, 3 runs (8 atoms, 4 bands): from 10 s (72 irreducible k-points) to 11 s (408 irreducible k-points) on 4 vCPUs (AMD EPYC), summing to 32 s.", "Together these used 17 vCPU-minutes."]}}